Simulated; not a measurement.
{"formula": "Y3MgAl8", "space_group": "P3m1", "property": "Bader charges", "method": {"name": "r²SCAN, with Bader's analysis of the density", "program": "our DFT code", "known_error": "In our tests on over 100 crystals, our DFT code's and VASP's mean charges of an element differed by 0.01 e in the median, and by about 0.3 e at most, in perchlorates, where our DFT code's match a calculation with all the electrons."}, "notes": ["Sites are numbered by element in the order of the structure's list, and are given only where an element's atoms differ by 0.05 e or more.", "A Bader charge is not an oxidation state: in a salt it's usually smaller, and in an alloy it also counts how the atoms share the space.", "Our own script averages the atoms' charges, and gives any maximum of the density on a bond between two like atoms of a non-metal or metalloid to those atoms.", "Electrons between the atoms, as in an electride, count as an atom's unless the density has a maximum there."], "caution": "The crystal's structure or ground state is in some doubt; see the notes after the results.", "structure": {"cell": {"a": 5.512, "c": 9.005}, "sites": [["Y", "1a", 0, 0, 0], ["Y", "1a", 0, 0, 0.3687], ["Y", "1b", "1/3", "2/3", 0.5068], ["Mg", "1b", "1/3", "2/3", 0.8764], ["Al", "1c", "2/3", "1/3", 0.442], ["Al", "1c", "2/3", "1/3", 0.9369], ["Al", "3d", 0.4971, 0.5029, 0.188], ["Al", "3d", 0.8371, 0.1629, 0.6906]], "relaxed_in": "r²SCAN", "starting_structure": "a calculated one from the Alexandria database"}, "values": {"mean_charges_e": {"Y": 1.38, "Mg": 1.51, "Al": -0.71}, "charges_of_unlike_sites_e": {"Y1": 1.41, "Y2": 1.36, "Y3": 1.37, "Al1": -0.5, "Al2": -0.67, "Al3": -0.71, "Al4": -0.79}, "mean_basin_volumes_Å3": {"Y": 17.1, "Mg": 7.3, "Al": 22.3}}, "ground_state": {"method": "r²SCAN", "program": "our DFT code", "energy_above_hull_meV_per_atom": 32, "magnetic_order": "none"}, "notes_on_the_results": {"notes": ["The remaining notes are on the crystal's structure and ground state.", "Another structure of this formula, one from Alexandria in space group R3m, lies 9 meV per atom below the crystal."]}, "run_times": {"this_property": ["Our DFT code, r²SCAN single point with Bader charges (12 atoms, 450 k-points): 26 s on 4 vCPUs (Intel Xeon)."]}}